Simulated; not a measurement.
{"formula": "Ba8As3PBr4", "space_group": "R-3m", "property": "effective masses", "method": {"name": "r²SCAN+rVV10 without spin–orbit coupling or phonons, as the bare bands' conductivity masses, averaged over each edge's carriers at 300 K", "program": "The DFT code and BoltzTraP2 26.3.1", "known_error": "We have no test on bands as narrow as its holes', whose masses depend strongly on the functional, and whose real carriers often hop as small polarons, while in our tests the electrons' masses of 12 semiconductors were 8% off HSE06's."}, "notes": ["A carrier's mass is the harmonic mean over directions.", "The distance to the next band is the least at one k-point, among the states within 0.1 eV of the edge.", "Spin–orbit coupling splits a degenerate valence top, and can make the holes' density-of-states mass lighter.", "The calculated cell is nearly 4 copies of a smaller one. That folds the bands, so the next band can be the same one, brought from another wavevector.", "The remaining notes are on the crystal's structure and ground state.", "The gap in r²SCAN+rVV10 is typically 20 to 30% too narrow, by our tests."], "values": {"electron_mass_mₑ": 0.47, "electron_masses_by_direction_mₑ": {"in the ab plane": 0.47, "along c": 0.46}, "electron_density_of_states_mass_mₑ": 1.1, "effective_density_of_conduction_states_at_300_K_per_cm3": 2.8e+19, "distance_to_the_next_conduction_band_eV": 0.0, "hole_mass_mₑ": 3.6, "hole_masses_by_direction_mₑ": {"in the ab plane": 2.8, "along c": 8.7}, "hole_density_of_states_mass_mₑ": 8.4, "effective_density_of_valence_states_at_300_K_per_cm3": 6.1e+20, "distance_to_the_next_valence_band_eV": 0.0}, "structure": {"cell": {"a": 9.477, "c": 23.3}, "sites": [["Ba", "6c", 0, 0, 0.2401], ["Ba", "18h", 0.165, 0.835, 0.5729], ["As", "9d", 0.5, 0, 0.5], ["P", "3b", 0, 0, 0.5], ["Br", "3a", 0, 0, 0], ["Br", "9e", 0.5, 0, 0]], "relaxed_in": "r²SCAN+rVV10", "starting_structure": "a calculated one from the Alexandria database"}, "ground_state": {"method": "r²SCAN+rVV10", "program": "dft", "energy_above_hull_meV_per_atom": 1, "magnetic_order": "none"}, "notes_on_the_results": {"notes": ["Three bands meet at the conduction bottom, to within 5 meV.", "Two bands meet at the valence top, to within 5 meV."]}, "run_times": {"this_property": ["r²SCAN+rVV10 single point with band energies, 6 runs (16 atoms, 16 k-points): from 9 s (bands at 16 k-points) to 70 s (bands at 320 k-points) on 16 vCPUs, summing to 3.7 min.", "BoltzTraP2, band interpolation and Boltzmann transport (16 atoms, 11 bands, 358 irreducible k-points): 9 s on 4 vCPUs (Intel Xeon).", "Together these used 60 vCPU-minutes."]}}